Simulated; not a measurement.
{"formula": "Sr9Cu2Zn4O14", "space_group": "C2/m", "property": "point defect", "of": {"defect": "Tb on Sr's site", "site": ["Sr", "4i", 0.1862, 0, 0.7251]}, "method": {"name": "r²SCAN supercell at one k-point, searched from several starting structures in PBEsol, corrected for its size, and set against HSE06's band edges, with the 4f electrons of Tb held in the core, as many as Tb³⁺ has", "program": "VASP 6.6.1, with our DFT code for the band edges and the permittivity, and pydefect 0.10.1 for the correction", "known_error": "This sort of defect wasn't checked systematically, but donors' levels deeper than 0.1 eV were 0.4 eV from measured ones on average, and anion vacancies' 0.6 eV; any level at which the 4f shell of Tb gains or loses an electron is missing, and so is any charge that needs one; formation energies were 0.5 eV off for Schottky and Frenkel pairs, nearly all in halides, and a like calculation of neutral oxygen vacancies was 0.8 eV off."}, "notes": ["This Tb has its usual valence at a charge of +1, so at −1 the last electrons may be trapped on the host's atoms beside it. Only the nearest neighbours are listed, so longer bonds may be left out. HSE06 often makes so wide a gap too narrow, by a few tenths of an eV or, in the widest, by over 2 eV, so levels may lie further from one edge or both than is given, and one just inside the true gap may be missed. The edges' error also passes into the formation energies of charged states, and of those with a shallow or localised carrier.", "The remaining notes are on the crystal's structure and ground state.", "r²SCAN binds monovalent Cu in oxides too weakly against divalent Cu and the metal, by about 0.1 eV for each Cu atom in our test against measurement. So it makes Cu₂O unstable against CuO and Cu, though the real one is stable.", "r²SCAN puts Cu's and Ag's filled d levels too high, so such a compound's gap is typically 0.8 to 1.5 eV too narrow, and can close."], "caution": "Some of these results are doubtful; see the notes after them.", "values": {"host_band_gap_eV": 3.63, "stable_charges": [1, -1], "transition_levels": [{"charges": "+1/-1", "above_valence_band_eV": 3.25, "below_conduction_band_eV": 0.38}], "formation_energy_with_fermi_level_at_valence_band_top_eV": {"+1": -1.29, "-1": 5.21}, "formation_energy_with_fermi_level_in_mid_gap_eV": 0.53, "growth_for_these_energies": {"favours_the_defect": "most", "chemical_potentials_from_elements_at_0_K_eV": {"Tb": -6.7, "Sr": -3.95}, "in_equilibrium_with": ["elemental Cu", "solid SrO from the Materials Project", "solid Sr₂CuO₃ from the Materials Project", "solid SrTb₂O₄ from the Materials Project"]}}, "structure": {"cell": {"a": 22.109, "b": 3.614, "c": 11.298, "beta": 98.62}, "sites": [["Sr", "2a", 0, 0, 0], ["Sr", "4i", 0.0096, 0, 0.3087], ["Sr", "4i", 0.1866, 0, 0.3977], ["Sr", "4i", 0.1862, 0, 0.7251], ["Sr", "4i", 0.1934, 0, 0.0703], ["Cu", "4i", 0.3933, 0, 0.1238], ["Zn", "4i", 0.3899, 0, 0.7972], ["Zn", "4i", 0.3975, 0, 0.4616], ["O", "4i", 0.0811, 0, 0.5906], ["O", "4i", 0.0936, 0, 0.1437], ["O", "4i", 0.2974, 0, 0.7689], ["O", "4i", 0.3033, 0, 0.4297], ["O", "4i", 0.3095, 0, 0.0986], ["O", "4i", 0.4114, 0, 0.6355], ["O", "4i", 0.4748, 0, 0.1497]], "relaxed_in": "r²SCAN", "starting_structure": "a measured one from the Crystallography Open Database"}, "ground_state": {"method": "r²SCAN", "program": "our DFT code", "energy_above_hull_meV_per_atom": 2, "magnetic_order": "none"}, "notes_on_the_results": {"notes": ["Charges from +1 to −1 were calculated, in a supercell of 87 atoms whose images lie 10.8 Å apart. There, at one mean-value k-point, away from Γ, VASP relaxed 13 defect structures with PBEsol, and then, with r²SCAN, the best at each charge that the defect held. A relaxation stops, often at its first step in the second functional, once it is predicted to gain under 4 meV more in the first or 8 meV in the second, and that gain is counted. One that runs out of steps may have up to 50 meV left. The size correction (after Kumagai and Oba) uses a static permittivity of 12.0 to 13.2 by axis. Of three sites it is on the one that is lowest at a charge of +1, by 0.07 and 0.46 eV in PBEsol. Its other charges were started only there, and on another site its levels may differ. Of the five sites that Sr has, only three were calculated.", "Aligned by the mean electrostatic potential, HSE06's valence-band top lies 1.03 eV below r²SCAN's, and its conduction-band bottom 0.26 eV above r²SCAN's, whose gap is 2.34 eV with the supercell's settings. Unless it is said below, a deep level stays put while those edges move, so its depth changes by that edge's shift.", "The level (+1/−1) takes more than one electron at once (negative U), and there the charge 0 lies 0.15 eV higher with its electron self-trapped (and its self-interaction taken out).", "At a charge of +1, it has 6 O at 2.24 to 2.47 Å, where Sr had 6 O at 2.43 to 2.68 Å. At a charge of −1, it has 6 O at 2.21 to 2.64 Å, where Sr had 6 O at 2.43 to 2.68 Å, and 2 Zn atoms have moved 0.9 to 1.0 Å off their sites.", "The competing phases have Tb only as trivalent, so a real phase with another valence could raise the defect's least cost. These energies put the crystal 2 meV per atom above its competing phases of other formulas, which is within the functional's error, so it is taken as level with them, which narrows the chemical potentials' range or fixes them.", "The following capture's numbers are only for information, and aren't settled, since one of its two states is never stable. At a charge of 0 the defect can capture a hole from the valence-band top, which frees 3.40 eV. The atoms then move, by 3.5 amu^½ Å in mass-weighted distance, and give 0.90 eV to phonons, so the emission peaks at 2.50 eV. Of that relaxation, 0.24 eV is the correction for the cell's size, mostly for the ions' polarisation beyond it. The motion and its forces are only those within the cell. By the forces that set off that motion, the phonons' mean energy is 42 meV, and so the Huang–Rhys factor is 22. That makes the band 0.46 eV wide at half its height in the cold, and 0.56 eV at 300 K. The two states' parabolas cross 1.7 eV up, which is the classical barrier to capture without light. Any error in HSE06's gap passes into these energies. This capture is at the level (+1/0), 3.40 eV above the valence-band top and 0.23 eV below the conduction-band bottom. That isn't among the levels above, since the state at a charge of 0 misses being stable by 0.15 eV where it comes nearest. In that state the electron traps itself. 22% of its orbital is on one Zn, with 17% in all on two O nearby. The Zn's 4 bonds to O, of 1.95 to 2.08 Å, lengthen by between 0.02 and 0.41 Å. The Zn moves 0.42 Å relative to those neighbours.", "The 4f electrons of Tb are held in the core, so any band edge, level or trapping that they would bring is left out. At a charge of −1 the extra electrons spread widely from each of the search's usual starting structures that settled in PBEsol, whose conduction band lies too low. So four distorted starting structures were relaxed again at a k-point where that band lies 0.54 eV higher. The lowest structure that kept those electrons localised was relaxed in r²SCAN at the usual k-point, and kept them there too.", "With the Fermi level at the valence-band top, the formation energy is 2.11 eV at a charge of 0. By these runs that charge is never stable.", "O₂ is taken as no richer than at 1000 K and 1 bar, and all else is at 0 K. With the Fermi level less than 1.29 eV above the valence-band top its energy is below zero, so it would form until it had pushed the Fermi level back."]}, "run_times": {"this_property": ["Our DFT code, r²SCAN single point (29 atoms, 40 k-points): 28 s on 4 vCPUs (AMD EPYC).", "Our DFT code, HSE06 single point with band energies (29 atoms, 40 k-points, bands at 2 k-points): 4.3 min on 32 vCPUs (AMD EPYC).", "Our DFT code, r²SCAN single point with band energies (29 atoms, 60 k-points, bands at 4 k-points): 11 s on 16 vCPUs (AMD EPYC).", "Our DFT code, r²SCAN DFPT Γ-point phonons, permittivity and Born charges with their ground state (29 atoms, 40 k-points, further k-points of its own for the field's response): 3.1 min on 16 vCPUs (AMD EPYC).", "pydefect, finite-size charge corrections, 16 runs: 2 to 4 s each on 4 vCPUs (AMD EPYC), summing to 41 s.", "Its runs, timed or not, include those on the perfect crystal, and any on an element, but not those behind its hull of competing phases."]}}